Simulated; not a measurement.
{"formula": "HfZrSbP", "space_group": "P6_3mc", "property": "surface energy and work function", "of": {"face": "(1 0 -1 0)", "termination": "Sb (out of HfZrSb), with HfZr (out of HfZrSb) at 1.10 Å and 2 P at 2.21 Å beneath it as cut"}, "method": {"name": "r²SCAN on a slab", "program": "dft", "known_error": "In our r²SCAN tests, work functions were 0.2 eV too low on average and up to 0.7 (37 faces of 16 crystals), and five elements' mean surface energies within 21% of measurement; compounds' are untested."}, "notes": ["The surface stress is rough: in our test on one face of a metal, it went from 0.8 to 1.9 N/m with the mesh and the thickness.", "The cut isn't flat, but goes round some atoms.", "The slab is bare and stoichiometric. A learned potential (PET-OMat) chose its cut and starting positions, from which r²SCAN relaxed it. A reconstruction may have been missed, and no other thickness was tried.", "The values leave out spin–orbit coupling."], "structure": {"cell": {"a": 3.824, "c": 13.214}, "sites": [["Hf", "2b", "1/3", "2/3", 0], ["Zr", "2b", "1/3", "2/3", 0.2946], ["Sb", "2b", "1/3", "2/3", 0.6458], ["P", "2a", 0, 0, 0.3996]], "relaxed_in": "r²SCAN", "starting_structure": "a calculated one from the Open Quantum Materials Database", "slab": {"atoms": 32, "thickness_A": 13.2, "surface_cell": {"a": 3.82, "b": 13.21, "gamma": 90.0}}}, "values": {"surface_energy_J_per_m2": 1.26, "work_function_eV": 4.2, "tensile_surface_stress_averaged_over_directions_N_per_m": 0.4, "outer_atoms_move_out_from_slab_middle_A": {"Sb": 0.12}}, "ground_state": {"method": "r²SCAN", "program": "dft", "energy_above_hull_meV_per_atom": 0, "magnetic_order": "none"}, "notes_on_the_results": {"notes": ["The cut breaks 7.9 Hf–Zr (3.50 Å), 4.0 Hf–P (2.58 Å), 4.0 Hf–Sb (2.93 Å), 4.0 Zr–P (2.61 Å) and 4.0 Zr–Sb (2.96 Å) bonds per nm², for the two new faces together."]}, "run_times": {"this_property": ["The learned potential PET-OMat, first guess at the structure, which DFT may not use (8 atoms): 9 s on 4 vCPUs (AMD EPYC).", "The learned potential PET-OMat, screening and relaxations of candidate slabs, 3 runs (at most 112 atoms): from 18 s (1 face) to 1.8 min (13 faces) on 16 vCPUs, summing to 3.4 min.", "r²SCAN relaxation in a fixed cell, 3 runs (cell with vacuum): from 55 s (16 atoms, 60 k-points, 6 steps) to 3.7 min (32 atoms, 30 k-points, 6 steps) on 16 vCPUs (Intel Xeon), summing to 6.1 min.", "r²SCAN relaxation in a fixed cell (8 atoms, 100 k-points, cell with vacuum, 5 steps): 33 s on 4 vCPUs (Intel Xeon).", "r²SCAN single point, 4 runs: from 35 s (16 atoms, 135 k-points, cell with vacuum) to 99 s (32 atoms, 75 k-points, cell with vacuum) on 16 vCPUs, summing to 4.2 min.", "r²SCAN single point, 4 runs (8 atoms): from 28 s (225 k-points, cell with vacuum) to 3.6 min (1,260 k-points) on 4 vCPUs (Intel Xeon), summing to 7.5 min.", "Together these used 4.2 vCPU-hours.", "These runs were for 4 cuts of its faces together."]}}